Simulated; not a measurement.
{"formula": "PtP2S6", "space_group": "C2", "property": "point defect", "of": {"defect": "Cl on S's site", "site": ["S", "4c", 0.2398, -0.0002, 0.7568]}, "method": {"name": "HSE06 supercell at one k-point, with the atoms held where r²SCAN+rVV10 left them after a search in PBEsol, and corrected for its size", "program": "VASP 6.6.1, with our DFT code for the band gap and the permittivities, and pydefect 0.10.1 for the correction"}, "notes": ["Charges from +3 to −1 were calculated, in a supercell of 54 atoms whose images lie 10.0 Å apart. There, at one mean-value k-point, away from Γ, VASP relaxed 18 defect structures with PBEsol, and then, with r²SCAN+rVV10, the best at each charge that the defect held. A relaxation stops, often at its first step in the second functional, once it is predicted to gain under 4 meV more in the first or 8 meV in the second, and that gain is counted. One that runs out of steps may have up to 50 meV left. The size correction (after Kumagai and Oba) uses a static permittivity of 5.3 to 11.5 by axis. Of three sites it is on the one that is lowest at a charge of +1, by 0.03 and 0.03 eV in PBEsol. Its other charges were started only there, and on another site its levels may differ.", "Only the nearest neighbours are listed, so longer bonds may be left out.", "The remaining notes are on the crystal's structure and ground state.", "The gap in r²SCAN+rVV10 is typically 20 to 30% too narrow, by our tests."], "values": {"host_band_gap_eV": 1.91, "stable_charges": [1, 0, -1], "transition_levels": [{"charges": "+1/0", "above_valence_band_eV": 0.61, "below_conduction_band_eV": 1.3}, {"charges": "0/-1", "above_valence_band_eV": 1.75, "below_conduction_band_eV": 0.16}]}, "structure": {"cell": {"a": 5.784, "b": 10.016, "c": 6.705, "beta": 106.22}, "sites": [["Pt", "2a", 0, 0, 0], ["P", "4c", 0.0548, 0.6667, 0.1679], ["S", "4c", 0.2378, 0.8411, 0.2447], ["S", "4c", 0.2372, 0.1596, 0.2427], ["S", "4c", 0.2398, -0.0002, 0.7568]], "relaxed_in": "r²SCAN+rVV10", "starting_structure": "a calculated one from the Alexandria database"}, "ground_state": {"method": "r²SCAN+rVV10", "program": "our DFT code", "energy_above_hull_meV_per_atom": 8, "magnetic_order": "none"}, "notes_on_the_results": {"notes": ["VASP then ran HSE06 on three of the defect's structures and on the perfect cell, with the atoms held. Those are the states that were stable in r²SCAN or might become so, and the hybrid hasn't tested any other charge. The valence-band top is the perfect cell's highest level, moved by r²SCAN's step from its k-point to the true top, and the gap of 1.9 eV is HSE06's by our DFT code. These values leave out spin–orbit coupling, which narrows the ground state's gap by 0.06 eV.", "As the Fermi level rises through the gap, the defect's charge goes from +1 to 0, then −1. (+1/0) lies 0.61 eV above the valence-band top and 1.30 eV below the conduction-band bottom. (0/−1) lies 1.75 eV above the valence-band top and 0.16 eV below the conduction-band bottom.", "Counting from the valence-band top, the study from r²SCAN+rVV10's energies, in the same gap, has (+1/0) at 0.74 eV; (0/−1) at 1.73 eV.", "At a charge of +1, it has 1 P at 2.10 Å, where S had 1 P at 2.03 Å and 1 Pt at 2.42 Å (of which 1 Pt is now 2.63 Å away). At a charge of 0, with one unpaired electron and 78% of the atoms' spin on one Pt and one S, it has 1 P at 2.00 Å, where S had 1 P at 2.03 Å and 1 Pt at 2.42 Å (of which 1 Pt is now 3.13 Å away), and lies 0.5 Å off the site. At a charge of −1, it has 1 P at 2.00 Å, where S had 1 P at 2.03 Å and 1 Pt at 2.42 Å (of which 1 Pt is now 3.27 Å away), and lies 0.4 Å off the site."], "on_the_method": {"known_error": "Twenty donors' levels were 0.13 eV from measured ones on average, but the eight deeper than 0.1 eV were 0.3 off and the worst 1.2."}}, "run_times": {"this_property": ["Our DFT code, r²SCAN single point, 2 runs (9 atoms): 7 s (48 k-points) and 19 s (192 k-points) on 4 vCPUs (AMD EPYC).", "Our DFT code, r²SCAN single point with band energies, 3 runs (9 atoms, 48 k-points): from 9 s (bands at 10 k-points) to 23 s (bands at 120 k-points) on 4 vCPUs (AMD EPYC), summing to 44 s.", "Our DFT code, HSE06 single point with band energies (9 atoms, 100 k-points, bands at 8 k-points): 1.9 min on 16 vCPUs (Intel Xeon).", "Our DFT code, r²SCAN single point with band energies (9 atoms, 100 k-points, bands at 4 k-points): 11 s on 4 vCPUs (Intel Xeon).", "Our DFT code, r²SCAN DFPT Γ-point phonons, permittivity and Born charges with their ground state (9 atoms, 108 k-points, further k-points of its own for the field's response): 54 s on 16 vCPUs (Intel Xeon).", "pydefect, finite-size charge corrections, 19 runs: 2 to 4 s each on 4 vCPUs, summing to 53 s.", "Its runs, timed or not, include those on the perfect crystal, and the semilocal search for the defect's structures."]}}